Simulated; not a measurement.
{"formula": "SrHCl", "space_group": "P4/nmm", "property": "Seebeck coefficient against doping and temperature", "of": {"carriers": "electrons"}, "method": {"name": "Boltzmann equation at a constant relaxation time, on HSE06's bands with spin–orbit coupling, as our own script fitted them to its levels and r²SCAN's", "program": "The DFT code and BoltzTraP2 26.3.1", "known_error": "In our only tests with gaps over 1 eV in r²SCAN, on three oxides and TiCoSb, whose gaps reach 2.2 eV, it fell short of all 14 measured coefficients, typically by a third."}, "notes": ["BoltzTraP2 interpolated the bands from 84 k-points that symmetry leaves distinct, and misses further points near the edges by about 1 meV.", "Each mass is that of one parabolic band with as many electrons and the same conductivity or Seebeck coefficient.", "The values without an axis are for grains of all orientations side by side.", "While one sign of carrier conducts, the coefficient depends on how the relaxation time changes with energy, and not on its length. The second set of values has scattering in proportion to the density of states, which in doped crystals missed measurements by more, nearly always falling short, and sometimes had the wrong sign.", "Doping only moves the Fermi level in the static crystal's bands, which is crude at 10²¹ per cm³. Phonon drag and polarons are left out, and whether the crystal can be so doped or so heated isn't calculated.", "The remaining notes are on the crystal's structure and ground state.", "The gap in r²SCAN is typically 20 to 30% too narrow, by our tests."], "caution": "Some of these results are doubtful; see the notes after them.", "values": {"net_doping_per_cm3": [1e+18, 1e+19, 1e+20, 1e+21], "seebeck_coefficient_microvolt_per_K": {"300 K": [-416, -224, -74, null], "600 K": [-506, -310, -133, null], "900 K": [-560, -363, -178, null]}, "seebeck_coefficient_with_scattering_by_density_of_states_microvolt_per_K": {"300 K": [-367, -181, -50, null], "600 K": [-458, -264, -95, null], "900 K": [-509, -313, -132, null]}, "seebeck_coefficient_by_axis_microvolt_per_K": {"a": {"300 K": [-416, -225, -75, null], "600 K": [-507, -311, -134, null], "900 K": [-562, -365, -180, null]}, "c": {"300 K": [-415, -223, -72, null], "600 K": [-502, -306, -128, null], "900 K": [-553, -356, -170, null]}}, "conductivity_over_relaxation_time_1e18_per_ohm_m_s": {"300 K": [0.052, 0.52, 5.1, null], "600 K": [0.051, 0.51, 5.0, null], "900 K": [0.05, 0.5, 4.9, null]}, "conductivity_over_relaxation_time_by_axis_1e18_per_ohm_m_s": {"a": {"300 K": [0.06, 0.6, 5.8, null], "600 K": [0.059, 0.59, 5.8, null], "900 K": [0.058, 0.58, 5.7, null]}, "c": {"300 K": [0.037, 0.37, 3.5, null], "600 K": [0.036, 0.36, 3.4, null], "900 K": [0.034, 0.34, 3.3, null]}}, "fermi_level_above_the_conduction_band_bottom_eV": {"300 K": [-0.06, 0.01, 0.14, null], "600 K": [-0.17, -0.05, 0.12, null], "900 K": [-0.31, -0.13, 0.09, null]}, "conductivity_mass_in_electron_masses": {"300 K": [0.54, 0.54, 0.55, null], "600 K": [0.55, 0.55, 0.56, null], "900 K": [0.56, 0.57, 0.58, null]}, "seebeck_mass_in_electron_masses": {"300 K": [0.55, 0.55, 0.55, null], "600 K": [0.55, 0.55, 0.55, null], "900 K": [0.56, 0.56, 0.57, null]}, "highest_power_factor_over_relaxation_time_1e10_W_per_m_K2_s": {"300 K": 3.2, "600 K": 8.8, "900 K": 17}, "doping_at_that_power_factor_per_cm3": {"300 K": 4e+19, "600 K": 1e+20, "900 K": 8e+20}, "seebeck_coefficient_at_that_power_factor_microvolt_per_K": {"300 K": -129, "600 K": -135, "900 K": -71}, "with_a_coefficient_of_at_least_100_microvolt_per_K": {"highest_power_factor_over_relaxation_time_1e10_W_per_m_K2_s": {"900 K": 16}, "doping_at_that_power_factor_per_cm3": {"900 K": 2e+20}, "seebeck_coefficient_at_that_power_factor_microvolt_per_K": {"900 K": -120}}, "gap_of_these_bands_eV": 5.08}, "structure": {"origin_choice": 2, "cell": {"a": 4.103, "c": 6.979}, "sites": [["Sr", "2c", 0.25, 0.25, 0.202], ["H", "2a", 0.75, 0.25, 0], ["Cl", "2c", 0.25, 0.25, 0.6489]], "relaxed_in": "r²SCAN", "starting_structure": "a measured one from the Crystallography Open Database"}, "ground_state": {"method": "r²SCAN", "program": "dft", "energy_above_hull_meV_per_atom": 0, "magnetic_order": "none"}, "notes_on_the_results": {"notes": ["The bands are r²SCAN's, corrected by a fit to HSE06's own levels at 60 k-points. Near the edges the fit misses a point that is left out of it by about 1 meV, on average.", "The bands have a gap of 5.08 eV, against a gap of 4.42 eV in r²SCAN with spin–orbit coupling.", "Within 0.3 eV of their bottom, the conduction bands have minima at Z (one valley). Valleys with a barrier of under 15 meV between them count as one.", "A null Seebeck coefficient at one doping is where the Fermi level would lie over 0.5 eV beyond the gap, which wasn't calculated.", "The highest power factor is sought among the dopings of 10¹⁷ to 10²¹ per cm³ that give the coefficient the carriers' own sign, and leave the Fermi level within 0.5 eV of the gap. At 900 K it is still rising at one of those limits. At 900 K its coefficient is under 100 μV/K in size, so the carriers' own conduction of heat would leave a poor thermoelectric."]}, "run_times": {"this_property": ["r²SCAN+SOC single point with band energies (6 atoms, 72 k-points, bands at 50 k-points): 6 s on 16 vCPUs (Intel Xeon).", "r²SCAN+SOC single point with band energies, 3 runs (6 atoms, 72 k-points): from 12 s (bands at 12 k-points) to 23 s (bands at 45 k-points) on 4 vCPUs (Intel Xeon), summing to 50 s.", "Gaussian-process model of a hybrid's correction to the bands, 3 runs: 1 to 2 s each on 4 vCPUs (AMD EPYC), summing to 4 s.", "HSE06+SOC single point with band energies, 2 runs (6 atoms, 75 k-points, light settings): 74 s (bands at 20 k-points) and 1.9 min (bands at 28 k-points) on 16 vCPUs (Intel Xeon).", "BoltzTraP2, band interpolation and Boltzmann transport (6 atoms, 4 bands, 84 irreducible k-points): 5 s on 4 vCPUs (AMD EPYC).", "BoltzTraP2, band interpolation and search for valleys (6 atoms, 4 bands, 84 irreducible k-points): 3 s on 4 vCPUs (AMD EPYC).", "Together these used 55 vCPU-minutes."]}}